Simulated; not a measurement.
{"formula": "Rh2Zn13", "space_group": "P-1", "property": "relaxed structure and formation energy", "method": {"name": "r²SCAN", "program": "dft", "known_error": "On alloys and other crystals with few anions or none in our tests, it missed measured formation enthalpies by 0.05 eV per atom and volumes by 1.5% on average. Its competing phases and elements may have used any of our builds. Put on one zero, their energies agreed within 0.13 meV per atom in nine of ten, but about one magnetic run in fifty ended in another state."}, "notes": ["A learned potential took the relaxation's first steps, and DFT finished it. No distortion of lower symmetry was looked for, except any that an order of spins or orbitals brings, so the crystal may be unstable against one.", "The hull is built from a list of measured and predicted phases of these elements, in the same method. Most of those were relaxed by a learned potential and then loosely by DFT, which in a few left the potential's cell as it was.", "In our tests the cohesive energies of 22 transition metals missed by 0.4 eV per atom on average, and a compound carries its elements' errors in proportion.", "The states at the Fermi level are averaged over about 0.1 eV.", "A label such as Zn1 counts that element's sites, in the structure's order.", "The formation energy is relative to fcc Rh and hcp Zn.", "Our list of phases has no other structure of this formula, so none was compared."], "values": {"formation_energy_eV_per_atom": -0.196, "energy_above_hull_meV_per_atom": 46, "cohesive_energy_eV_per_atom": 2.2, "band_gap_eV": 0.0, "states_at_fermi_level_per_eV_per_atom": 0.28, "unenhanced_sommerfeld_coefficient_mJ_per_K2_per_mol_of_atoms": 0.65, "density_g_per_cm3": 8.29, "volume_Å3_per_atom": 14.11, "magnetic_order": "none", "dimensions_of_bonding": 3, "is_polar": false, "nearest_neighbours_Å": {"Zn–Zn": 2.49, "Rh–Zn": 2.55}, "neighbours": {"Rh": "12 Zn at 2.55 to 2.78 Å [distorted anticuboctahedron]", "Zn1": "2 Rh at 2.56 Å and 10 Zn at 2.68 to 2.96 Å", "Zn2": "11 Zn at 2.59 to 3.03 Å and 1 Rh at 2.69 Å", "Zn3": "9 Zn at 2.49 to 2.75 Å and 2 Rh at 2.73 and 2.75 Å", "Zn4": "7 Zn (6 at 2.49 to 2.64 and 1 at 2.96 Å) and 3 Rh (1 at 2.55, 1 at 2.62 and 1 at 2.66 Å)", "Zn5": "10 Zn at 2.50 to 2.99 Å and 2 Rh at 2.67 and 2.78 Å [anticuboctahedron]", "Zn6": "10 Zn at 2.54 to 3.01 Å and 2 Rh at 2.69 and 2.78 Å", "Zn7": "1 Rh at 2.63 Å and 10 Zn at 2.63 to 3.03 Å"}, "shortest_distances_of_other_pairs_Å": {"Rh–Rh": 3.29}, "lowest_mixture_of_other_formulas": [{"formula": "Rh2Zn11", "space_group": "I-43m", "share_of_atoms": 0.751, "formation_energy_eV_per_atom": -0.275, "structure_is_from": "the Materials Project"}, {"formula": "RhZn13", "space_group": "C2/m", "share_of_atoms": 0.249, "formation_energy_eV_per_atom": -0.144, "structure_is_from": "the Materials Project"}], "energy_above_that_mixture_meV_per_atom": 46}, "structure": {"cell": {"a": 5.119, "b": 6.483, "c": 6.774, "alpha": 93.2, "beta": 106.85, "gamma": 98.59}, "sites": [["Rh", "2i", 0.2765, 0.1412, 0.3748], ["Zn", "1a", 0, 0, 0], ["Zn", "2i", 0.0364, 0.6047, 0.8504], ["Zn", "2i", 0.0792, 0.2319, 0.7011], ["Zn", "2i", 0.2569, 0.8983, 0.675], ["Zn", "2i", 0.2763, 0.5299, 0.5257], ["Zn", "2i", 0.3839, 0.7616, 0.2345], ["Zn", "2i", 0.424, 0.3261, 0.0791]], "relaxed_in": "r²SCAN", "before_relaxation": {"source": "a calculated one from the Alexandria database", "space_group": "P-1", "cell": {"a": 5.219, "b": 6.637, "c": 6.803, "alpha": 94.2, "beta": 104.96, "gamma": 100.25}, "sites": [["Rh", "2i", 0.2798, 0.1415, 0.3769], ["Zn", "1a", 0, 0, 0], ["Zn", "2i", 0.0147, 0.6108, 0.8503], ["Zn", "2i", 0.0931, 0.2389, 0.7126], ["Zn", "2i", 0.2458, 0.8966, 0.6662], ["Zn", "2i", 0.2767, 0.5295, 0.5243], ["Zn", "2i", 0.3787, 0.7688, 0.2361], ["Zn", "2i", 0.4485, 0.314, 0.0826]]}}, "notes_on_the_results": {"notes": ["No lower state came from starting with parallel or opposed spins.", "Its electrons could fill whole bands, but these overlap the next by at least 1.09 eV."]}, "run_times": {"relaxation_and_ground_state": ["The learned potential PET-MAD, first guess at the structure, which DFT may not use (15 atoms): 9 s on 4 vCPUs (AMD EPYC).", "r²SCAN single point, 14 runs: from 6 s (15 atoms, 168 k-points, light settings) to 42 s (30 atoms, 96 k-points, spin-polarised, light settings) on 16 vCPUs (AMD EPYC), summing to 4.7 min.", "r²SCAN relaxation, 2 runs (15 atoms, 6 steps): 29 s (200 k-points) and 63 s (480 k-points) on 16 vCPUs (AMD EPYC).", "r²SCAN single point with band energies (15 atoms, 210 k-points, bands at 583 k-points): 32 s on 16 vCPUs (AMD EPYC).", "Together these used 1.8 vCPU-hours."]}}